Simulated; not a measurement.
{"formula": "CaMoO3", "space_group": "C2/c", "property": "phonon spectrum", "method": {"name": "harmonic phonons by finite displacements in r²SCAN+U", "program": "Our DFT code for the forces and phonopy 4.13 for the interpolation, with our own scripts for the force constants and sums", "known_error": "In our tests of r²SCAN, 11 of 136 crystals with a measured structure had an imaginary mode, and in 7 crystals whose lowest mode was at 20i to 73i cm⁻¹, VASP's lay within 9 cm⁻¹ of it."}, "notes": ["The force constants are from frozen waves at 8 distinct wavevectors, on a superlattice that is at least 11 Å across.", "Its magnetic state has less symmetry than its space group, as has any distortion that comes with it, which can split modes, and where it makes two kinds of one named point, the softer is listed.", "The LO–TO splitting is from Born charges and ε∞ found by perturbation theory in our DFT code with PBEsol+U, on the crystal as relaxed in PBEsol+U, with a U of 4.38 eV on Mo, so the longitudinal modes and the highest frequency are less sure than the rest.", "The zone's boundary is listed only where a wave doubles the cell.", "The dispersion's lines are in the reciprocal axes of the conventional cell, and run from Γ up to the wave that doubles the primitive cell. A point with * is interpolated, which is least sure for the lowest branches, and can make a real mode imaginary. At ζ = 0 the longitudinal modes have their shift for that direction. The moments make some equivalent directions unlike. Each line is only one of those, and its indices don't say which.", "A negative frequency is an imaginary one.", "Wavevectors q are in the reciprocal axes of the conventional cell.", "The remaining notes are on the crystal's structure and ground state.", "The gap in r²SCAN+U may be too narrow, but a U on Mo or W can also open a gap in a crystal that is really a metal.", "r²SCAN+U can choose the wrong magnetic order, or give one to a crystal that really has none."], "caution": "Some of these results are doubtful; see the notes after them.", "structure": {"cell": {"a": 9.697, "b": 5.569, "c": 9.579, "beta": 109.68}, "sites": [["Ca", "8f", 0.1344, 0.2243, 0.6333], ["Mo", "4c", 0.25, 0.25, 0], ["Mo", "4e", 0, 0.2577, 0.25], ["O", "8f", 0.076, 0.2369, 0.0687], ["O", "8f", 0.1538, 0.4792, 0.8507], ["O", "8f", 0.1641, 0.0117, 0.3524]], "relaxed_in": "r²SCAN+U (U = 2.7 eV on Mo)", "starting_structure": "a calculated one from the Alexandria database"}, "values": {"has_imaginary_modes": true, "most_imaginary_frequency_cm-1": -104, "most_imaginary_at": "q = (1, 0, 0)", "highest_frequency_cm-1": 750, "optical_frequencies_at_gamma_cm-1": [72, 113, 113, 118, 133, 134, 136, 148, 151, 155, 160, 192, 198, 213, 213, 226, 230, 238, 240, 243, 247, 256, 256, 277, 278, 281, 290, 306, 311, 318, 326, 326, 332, 339, 350, 350, 364, 375, 378, 404, 413, 417, 426, 457, 483, 510, 553, 575, 581, 583, 600, 612, 635, 646, 726, 727, 744], "frequencies_at_zone_boundary_cm-1": {"q = (1, 0, 0)": [-104, 76, 94, 114, 116, 122, 125, 137, 151, 156, 156, 162, 163, 167, 178, 180, 185, 197, 202, 206, 215, 224, 230, 232, 241, 249, 252, 276, 279, 285, 318, 320, 322, 327, 337, 350, 352, 358, 363, 385, 390, 400, 404, 441, 444, 465, 470, 479, 500, 548, 575, 580, 589, 599, 636, 652, 681, 719, 733, 744], "q = (1, 0, 1/2)": [-56, -51, 111, 111, 122, 122, 134, 135, 139, 140, 148, 151, 165, 166, 182, 184, 192, 194, 195, 202, 216, 218, 223, 231, 250, 250, 278, 281, 297, 297, 302, 305, 308, 309, 350, 351, 358, 369, 378, 379, 384, 386, 414, 422, 461, 464, 469, 477, 524, 532, 564, 564, 604, 609, 640, 648, 693, 704, 735, 744], "q = (0, 0, 1/2)": [55, 59, 78, 79, 111, 111, 126, 127, 129, 131, 158, 167, 170, 171, 188, 190, 192, 195, 201, 205, 219, 219, 260, 261, 273, 276, 285, 286, 293, 297, 304, 306, 321, 322, 334, 336, 345, 355, 366, 367, 370, 375, 414, 420, 433, 443, 465, 476, 541, 548, 573, 575, 598, 607, 633, 641, 725, 726, 732, 743], "q = (1/2, 1/2, 1/2)": [89, 96, 100, 104, 121, 122, 131, 146, 153, 158, 158, 165, 170, 170, 176, 200, 201, 210, 216, 226, 227, 231, 247, 250, 256, 269, 273, 281, 288, 293, 298, 301, 308, 318, 321, 330, 363, 363, 374, 377, 402, 403, 405, 406, 435, 438, 445, 486, 509, 556, 564, 571, 586, 614, 621, 644, 708, 717, 728, 745], "q = (1/2, 1/2, 0)": [94, 101, 109, 117, 123, 124, 133, 133, 142, 142, 160, 167, 167, 182, 184, 185, 202, 206, 206, 219, 231, 232, 248, 249, 261, 262, 271, 276, 282, 282, 301, 311, 314, 327, 329, 342, 346, 353, 374, 384, 390, 398, 403, 413, 436, 450, 462, 475, 524, 537, 566, 583, 602, 611, 614, 630, 704, 708, 740, 745]}, "dispersion_cm-1": {"(ζ, 0, 0)": {"ζ = 0": [0, 0, 0, 72, 113, 113, 118, 133, 134, 136, 148, 151, 155, 160, 193, 198, 213, 215, 226, 233, 238, 240, 243, 247, 256, 256, 277, 280, 282, 291, 306, 311, 318, 326, 326, 334, 341, 350, 352, 375, 378, 388, 404, 417, 426, 450, 457, 484, 539, 553, 575, 581, 600, 612, 622, 646, 715, 726, 727, 744], "ζ = 1/2*": [-56, 56, 73, 108, 116, 122, 124, 126, 130, 138, 155, 159, 169, 174, 182, 186, 194, 197, 202, 207, 214, 225, 227, 246, 252, 263, 281, 289, 291, 293, 302, 311, 312, 325, 335, 338, 345, 350, 373, 380, 382, 387, 406, 424, 443, 458, 468, 476, 521, 546, 567, 572, 606, 610, 635, 644, 702, 716, 733, 746], "ζ = 1": [-104, 76, 94, 114, 116, 122, 125, 137, 151, 156, 156, 162, 163, 167, 178, 180, 185, 197, 202, 206, 215, 224, 230, 232, 241, 249, 252, 276, 279, 285, 318, 320, 322, 327, 337, 350, 352, 358, 363, 385, 390, 400, 404, 441, 444, 465, 470, 479, 500, 548, 575, 580, 589, 599, 636, 652, 681, 719, 733, 744]}, "(0, ζ, 0)": {"ζ = 0": [0, 0, 0, 72, 113, 117, 120, 133, 136, 148, 151, 155, 160, 165, 192, 198, 213, 214, 226, 230, 238, 241, 244, 247, 256, 256, 277, 278, 282, 291, 306, 311, 318, 326, 329, 334, 350, 350, 363, 371, 375, 391, 404, 413, 417, 426, 457, 484, 511, 575, 576, 583, 600, 612, 635, 646, 715, 726, 727, 744], "ζ = 1/2*": [90, 102, 109, 113, 127, 132, 139, 143, 144, 147, 156, 157, 160, 162, 168, 176, 197, 213, 217, 228, 232, 241, 255, 258, 262, 264, 266, 277, 283, 297, 302, 308, 316, 323, 325, 339, 351, 354, 361, 382, 393, 396, 404, 413, 436, 445, 468, 472, 520, 558, 565, 570, 576, 610, 619, 645, 703, 717, 735, 744], "ζ = 1": [-104, 76, 94, 114, 116, 122, 125, 137, 151, 156, 156, 162, 163, 167, 178, 180, 185, 197, 202, 206, 215, 224, 230, 232, 241, 249, 252, 276, 279, 285, 318, 320, 322, 327, 337, 350, 352, 358, 363, 385, 390, 400, 404, 441, 444, 465, 470, 479, 500, 548, 575, 580, 589, 599, 636, 652, 681, 719, 733, 744]}, "(0, 0, ζ)": {"ζ = 0": [0, 0, 0, 72, 113, 114, 121, 133, 134, 136, 148, 151, 155, 160, 198, 202, 213, 214, 226, 233, 238, 240, 243, 247, 256, 256, 277, 279, 284, 301, 306, 316, 318, 326, 326, 338, 349, 350, 364, 371, 375, 380, 404, 417, 426, 449, 457, 484, 531, 553, 575, 581, 600, 612, 617, 646, 724, 727, 728, 744], "ζ = 1/4*": [35, 41, 63, 72, 104, 109, 122, 129, 136, 142, 147, 155, 164, 169, 191, 201, 203, 204, 212, 217, 224, 229, 251, 258, 262, 277, 280, 283, 286, 299, 304, 313, 320, 323, 332, 338, 342, 357, 364, 368, 374, 376, 410, 418, 428, 452, 456, 481, 535, 554, 567, 589, 592, 610, 626, 644, 724, 726, 730, 744], "ζ = 1/2": [55, 59, 78, 79, 111, 111, 126, 127, 129, 131, 158, 167, 170, 171, 188, 190, 192, 195, 201, 205, 219, 219, 260, 261, 273, 276, 285, 286, 293, 297, 304, 306, 321, 322, 334, 336, 345, 355, 366, 367, 370, 375, 414, 420, 433, 443, 465, 476, 541, 548, 573, 575, 598, 607, 633, 641, 725, 726, 732, 743]}}, "density_of_states": {"bin_width_cm-1": 40, "percent_of_modes": [0, 2, 6, 10, 10, 9, 8, 9, 8, 7, 5, 5, 2, 2, 5, 4, 1, 3, 4], "percent_imaginary": 0.4}, "mean_frequency_cm-1": null, "zero_point_energy_meV_per_atom": null, "vibrational_entropy_J_per_K_mol_atoms": null, "isochoric_heat_capacity_J_per_K_mol_atoms": null}, "ground_state": {"method": "r²SCAN+U", "program": "our DFT code", "energy_above_hull_meV_per_atom": 31, "magnetic_order": "antiferromagnetic"}, "notes_on_the_results": {"notes": ["There are imaginary modes at 2 of the 8 wavevectors that were calculated. The lowest calculated mode is 104i cm⁻¹ at the zone-boundary point q = (1, 0, 0). It has 62% of its kinetic energy on O and 38% on Ca. O moves furthest. So the crystal would distort at 0 K, unless zero-point motion prevents it. Heat can make such a structure stable, which harmonic phonons can't show.", "The optical frequencies at Γ are without the shift of the longitudinal modes, which takes none above the highest.", "The sums over the modes don't count as values, since they need every mode to be real. With every imaginary mode, which is 0.4% of all, taken as a real one of the same size, the sums over the zone give a mean frequency of 333 cm⁻¹, a zero-point energy of 61.9 meV per atom, and at 298 K an entropy of 20.3 and a heat capacity of 19.7 J/(K·mol of atoms). The lowest gap in the spectrum runs from 487 to 500 cm⁻¹.", "The forces are those of its calculated antiferromagnetic order at 0 K.", "The remaining notes are on the crystal's structure and ground state.", "Started from a learned potential's guess instead, DFT relaxes the crystal into another form, with space group C2/c and 12.14 Å³ per atom, which is 4 meV per atom lower.", "The crystal lies 31 meV per atom above another structure of this formula, one from the Materials Project in space group P2_1/c.", "In its magnetic order, a distortion shifts atoms by up to 0.02 Å, which is averaged out in the structure that is given."]}, "run_times": {"this_property": ["Our DFT code, r²SCAN+U single point, 290 runs (spin-polarised): from 40 s (40 atoms, 72 k-points) to 5.1 min (80 atoms, 36 k-points) on 16 vCPUs, summing to 8.3 h.", "Our DFT code, PBEsol+U single point, 3 runs (40 atoms, spin-polarised): from 14 s (16 k-points) to 31 s (84 k-points) on 16 vCPUs (AMD EPYC), summing to 60 s.", "Our DFT code, PBEsol+U search for the lowest filling of the orbitals (40 atoms, 8 k-points, spin-polarised, light settings): 3.1 min on 4 vCPUs (AMD EPYC).", "Our DFT code, PBEsol+U relaxation (40 atoms, 16 k-points, spin-polarised, 8 steps): 49 s on 16 vCPUs (AMD EPYC).", "Our DFT code, PBEsol+U single point with band energies, 3 runs (40 atoms, 84 k-points, spin-polarised): from 30 s (bands at 15 k-points) to 2.4 min (bands at 92 k-points) on 16 vCPUs, summing to 3.8 min.", "Our DFT code, PBEsol+U DFPT permittivity and Born charges with their ground state (40 atoms, 54 k-points, further k-points of its own for the field's response, spin-polarised): 10 min on 16 vCPUs (Intel Xeon).", "phonopy, phonon spectrum and thermal properties from given force constants (20 atoms): 9 s on 4 vCPUs (AMD EPYC).", "phonopy, phonon density of states from given force constants (20 atoms): 4 s on 4 vCPUs (AMD EPYC).", "phonopy, phonon dispersion from given force constants (20 atoms): 1 s on 4 vCPUs (AMD EPYC).", "Together these used 137 vCPU-hours."]}}